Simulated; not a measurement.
{"formula": "CsAtCl2", "space_group": "R-3m", "property": "refractive index and optical absorption", "method": {"name": "r²SCAN with spin–orbit coupling, by independent particles, with the shift that would give HSE06's gap without the coupling, and without excitons, local fields or phonons", "program": "dft", "known_error": "In our tests it missed 15 measured gaps of compounds of Tl, Pb or Bi by 0.4 eV on average, mostly too low, and eight refractive indices were 4% too high."}, "notes": ["Each transition is smeared by 0.1 eV, which limits how well an onset is placed.", "The onsets rest on HSE06's gap, which is too narrow in such halides, and leave out excitons, which lower a real edge and so take back part of that error. In our tests on five, that gap lay from 1.5 eV under the measured edge of absorption to 0.3 above it.", "The remaining notes are on the crystal's structure and ground state.", "Nearly all the compounds of At from which the hull is built are copies of like elements' compounds, so a missing competing phase is likelier than usual.", "Spin–orbit coupling, left out unless a result names it, is strong in At. In our r²SCAN tests it raised four astatides' formation energies by 0.2 eV per At atom, lowered KAtF₄'s by as much, and narrowed the astatides' gaps by up to 0.9 eV.", "The gap of a halide in r²SCAN+rVV10 is typically 25 to 35% too narrow, by our tests.", "With spin–orbit coupling a gap in r²SCAN+rVV10 is usually too narrow, so it needn't be nearer the real one than the gap without."], "values": {"refractive_index_at_long_wavelengths": 1.91, "electronic_permittivity": 3.64, "refractive_index_at_589_nm": 1.98, "refractive_index_at_589_nm_by_polarisation": {"across c": 1.77, "along c": 2.33}, "birefringence_at_long_wavelengths": 0.481, "birefringence_at_589_nm": 0.564, "abbe_number": 16, "onset_of_direct_absorption_at_1_per_μm_eV": 3.0, "onset_above_band_gap_eV": 0.31, "onset_of_direct_absorption_at_10_per_μm_eV": 5.33, "direct_absorption_at_589_nm_per_μm": 0, "efficiency_of_an_ideal_solar_cell_0.5_μm_thick_by_direct_absorption_percent": 4.0}, "structure": {"cell": {"a": 6.262, "c": 12.525}, "sites": [["Cs", "3a", 0, 0, 0], ["At", "3b", 0, 0, 0.5], ["Cl", "6c", 0, 0, 0.2902]], "relaxed_in": "r²SCAN+rVV10", "starting_structure": "a guess, made by putting other elements into another crystal's structure, with its cell estimated from like compounds, by learned potentials and a fit to DFT's volumes"}, "ground_state": {"method": "r²SCAN+rVV10", "program": "dft", "energy_above_hull_meV_per_atom": 0, "magnetic_order": "none"}, "notes_on_the_results": {"notes": ["Every transition is moved up by 0.77 eV, which without the coupling would make the least direct gap 3.38 eV, as in HSE06. The coupling narrows r²SCAN's least direct gap by 0.42 eV, to 2.19 eV, which the shift makes 2.96 eV. It narrows r²SCAN's band gap by 0.33 eV, and the same change turns the 3.01 eV in HSE06 into 2.68 eV.", "The polarisations' onsets lie close together: their spread, from where one reaches 1 per μm to where all do, is 0.08 eV.", "Up to 10 eV, the mean ε₂, smoothed by 0.1 eV, has peaks of 0.87 at 3.3 eV, 14 at 5.6 eV and 2.9 at 6.9 eV.", "Sunlight (AM1.5G) offers 4.1 mA/cm² above the band gap of 2.68 eV, of which a film 500 nm thick on a mirror, with no reflection at its front, absorbs 1.8 by direct transitions. With only the radiative loss of a perfect absorber with that gap, a film's efficiency would be 4.0%.", "Without the coupling, by the same functional and shift, absorption would reach 1 per μm at 3.38 eV, which is 0.37 eV above its band gap of 3.01 eV; the index at 589 nm would be 1.99; the Abbe number would be 18.3; a film's efficiency would be 1.6%."]}, "run_times": {"this_property": ["r²SCAN single point, 2 runs (4 atoms): 4 s (4×4×4 k-mesh) and 7 s (7×7×7 k-mesh) on 4 vCPUs (Intel Xeon).", "r²SCAN single point with band energies, 4 runs (4 atoms, 4×4×4 k-mesh): from 2 s to 4 s (both of those: bands at 19 k-points) on 4 vCPUs, summing to 14 s.", "HSE06 single point with band energies (4 atoms, 4×4×4 k-mesh, bands at 3 k-points): 20 s on 16 vCPUs (Intel Xeon).", "r²SCAN+SOC single point with band energies (4 atoms, 4×4×4 k-mesh, with a search for the band edges over many further k-points): 15 s on 16 vCPUs (AMD EPYC).", "r²SCAN+SOC single point with independent-particle optics (4 atoms, 5×5×5 k-mesh, 25×25×25 k-mesh for the optics, 50 empty bands): 25 min on 16 vCPUs (Intel Xeon).", "r²SCAN single point with independent-particle optics (4 atoms, 5×5×5 k-mesh, 25×25×25 k-mesh for the optics, 25 empty bands): 62 s on 16 vCPUs (AMD EPYC).", "r²SCAN single point with independent-particle optics (4 atoms, 5×5×5 k-mesh, 25 empty bands, k·p interpolation between the k-points): 20 s on 4 vCPUs (AMD EPYC).", "Together these used 7.2 vCPU-hours."]}}